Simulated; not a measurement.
{"fragment": "H2", "formula": "H2", "covered_by": "I*, 5 in the cell, or 4.9 a nm²", "face": "RhAl(110)", "about": "Part of a network of reactions for the thermal atomic layer deposition of RhAl on itself. The slab was cut from the crystal at rev-vdW-DF2's lattice (a = 2.990 Å), and is 6.4 Å thick, with its lowest 50% of atoms held and Al and Rh outermost. In rev-vdW-DF2 it had the lowest surface energy of 8 endings of 5 low-index faces that aren't polar, each in its smallest cell, at chemical potentials midway between those of the film's equilibria with its two neighbouring solids. In rev-vdW-DF2's tests of this slab with Cl, CO and an adatom, a finer k-mesh than the energies' moved an energy of adsorption by up to 0.04 eV (2.3%), a wider cell (where the site was the same) by 0.009 eV (0.5%), and more held layers by 0.06 eV (3.7%), where the percentages are of those energies' mean size.", "method": "Plane-wave PAW DFT in our DFT code. rev-vdW-DF2 made the structures and vibrations, from starts that learned potentials proposed, and r²SCAN+rVV10, optB88-vdW and RPBE are single points on those structures. optB88-vdW is close kin to rev-vdW-DF2, so their agreement shows little. RPBE has no dispersion, so it binds large fragments too weakly, to the slab and to each other. A star marks what is adsorbed. Energies are electronic, with no zero-point energy unless they say so. PET-MAD ran with D3 dispersion. The slab is Al32Rh32, with its lowest 32 atoms held, in a cell of 1.01 nm² by 25 Å, with a dipole correction. Its k-mesh is 2×2 shifted for structures and 3×3 for energies, which are extrapolated from a Gaussian smearing of 0.2 eV. Each energy had a search for lower electronic states. rev-vdW-DF2's also tested for a magnet, and the other methods have spin only where it found one. In a bond or a structure the slab's atoms are marked (s) and the layer's (l), and z is from the slab's highest atom under the layer alone. Atoms count as bonded within 1.22 times the sum of their covalent radii plus 0.1 Å, and hollows of different stacking aren't told apart. Wavenumbers are with the slab held still, so by the reduced mass the stretch of a bond to one of its atoms is too low, by up to about half where that atom is much the lighter. The layer is held still too, so the stretch of a heavy atom's bond to one of its light atoms can be several times too low. The layer's copies are spectators, and whatever the equation names is added to them. Every structure has that same count, which stay whole on the slab but are arranged anew, and its energy is taken against the layer alone, as its own search arranged it, which needn't be the lowest way. What is added can squeeze the spectators into the rest of a small cell, which can cost more than on a wide face at this coverage. Only a metal atom that is added, bare or in a complex, may bond to spectators, and not if one of its ligands is their like. Any other bond to one counts as another species, and so as another step. Whether such a layer would form, or last at a process's temperature, isn't tested here.", "the_layer_alone_in_rev-vdW-DF2": {"copies_by_their_bonds": {"I to 1 Al and 2 Rh": 3, "I to 1 Al and 1 Rh": 2}}, "known_errors": ["Against 9 binding energies of H, O and small molecules on Ru, Rh and Ir, derived from measurements, the mean absolute error was 0.33 eV (29% of the mean size) in rev-vdW-DF2, 0.49 (43%) in r²SCAN+rVV10, 0.33 (29%) in optB88-vdW and 0.29 (25%) in RPBE. In rev-vdW-DF2, all of them were too strong. RPBE's error is mostly that of NH₃ and two alkanes, which it binds too weakly or not at all. In rev-vdW-DF2, 7 differences between them of over 0.2 eV (0.61 on average) were 25% off, and 100% had the right sign. So rev-vdW-DF2 missed our pass mark (0.2 eV and 25%, with differences under 50% off and 85% right in sign). Trends between faces are barely tested. No measured case had a halogen, a precursor or a large ligand, or was on Mo or a compound.", "That check is of clean faces. Among spectators only two values were checked, water's binding among O on Ru and CO's barrier to burning among O on Rh (with 0.44 of a layer, against the measured 0.5), and the mean absolute error was 0.18 eV (20% of the mean size) in rev-vdW-DF2, 0.33 (37%) in r²SCAN+rVV10, 0.18 (21%) in optB88-vdW and 0.27 (30%) in RPBE. These are too few for a pass.", "A lower arrangement may exist. A fragment that is no step's reactant has seldom had such a start.", "Of 161 random states and tops on covered faces, a search twice as long from another seed found one lower by over 0.1 eV for 29 (18%), by 1.12 eV at most, and only a higher one for 25. It found one for 1 of the 2 that had none.", "In 14 random cases with no spin in the narrower cells, VASP's r²SCAN+rVV10 gave the saddles' heights over their two ends within 0.008 eV of this program's on average (1.0% of their mean size), and 0.04 eV at worst."], "search": "The learned potential PET-MAD relaxed 56 starts, and then 32 changes to the lowest. The starts brought the free molecule down onto the layer or into a hole in it, or took its poses from the clean face, so a lower form may lie behind a barrier. Some were set aside, as it left the surface (5 starts); it broke up (3 starts). Another learned potential relaxed the lowest again. DFT relaxed 5 of the proposed structures.", "reaction": "H2(g) → H2*", "its_energy_eV": {"covered": {"rev-vdW-DF2": -0.15, "r²SCAN+rVV10": -0.27, "optB88-vdW": -0.1, "RPBE": 0.07, "range": "0.34 eV, 231% of their mean size (0.17 eV without RPBE)", "signs": "differ, but only by RPBE's"}, "clean": {"rev-vdW-DF2": -0.52, "r²SCAN+rVV10": -0.71, "optB88-vdW": -0.41, "RPBE": -0.3}}, "rise_from_the_clean_face_eV": {"rev-vdW-DF2": 0.37, "r²SCAN+rVV10": 0.44, "optB88-vdW": 0.31, "RPBE": 0.38, "range": "0.13 eV, 35% of their mean size (0.13 eV without RPBE)", "signs": "agree"}, "entrance": {"about": "A rough estimate of what it costs to get through the layer. PET-MAD pressed the molecule through the layer onto the slab and lifted it off in several ways, and DFT relaxed only the highest point of the lowest one or two, with the height of its centre held and springs that keep its bonds from stretching far, which can raise it. A point whose layer then moved by over 0.8 Å is passed over, so the easiest way in may be lower. It lay 1.9 Å from the slab. That is no saddle, it includes any rearranging of the layer, and the factor has no entropy.", "above_the_free_molecule_eV": {"rev-vdW-DF2": 0.37, "r²SCAN+rVV10": 0.24, "optB88-vdW": 0.4, "RPBE": 0.68, "range": "0.44 eV, 104% of their mean size (0.16 eV without RPBE)", "signs": "agree"}, "°C": [200, 300, 400], "log10_Boltzmann_factor": {"rev-vdW-DF2": [-3.9, -3.2, -2.7], "r²SCAN+rVV10": [-2.5, -2.1, -1.8], "optB88-vdW": [-4.3, -3.5, -3.0], "RPBE": [-7.3, -6.0, -5.1], "range": [4.8, 3.9, 3.3], "range_without_RPBE": [1.8, 1.4, 1.2]}}, "in_rev-vdW-DF2": {"bonded": "H to 1 Rh (×2)", "bonded_on_the_clean_face": "H to 1 Rh (×2)", "bonds_to_the_slab_Å": {"H1–Rh(s)": [1.72], "H2–Rh(s)": [1.72]}, "own_bonds_Å": {"H1–H2": 0.91}, "bader_charge_e": -0.01, "bader_charges_e": {"H1": -0.0, "H2": -0.01}, "work_function_eV": {"the_layer_alone": 4.95, "with_it": 4.98}, "wavenumbers_cm-1": "328 416 435 861 1634 2409", "to_the_nearest_spectators_Å": ["H1–I(l) 3.05", "H1–I(l) 3.56", "H2–I(l) 3.64"], "structure_Å": "H1 0.00 0.00 1.55; H2 0.76 -0.50 1.57; Rh(s) 0.39 -0.27 -0.10; I(l) -2.05 2.11 2.37; I(l) -2.30 -2.58 2.40; I(l) 2.55 -3.60 2.20"}, "doubts": ["Some of these results are doubtful; see the notes after them."], "notes_on_the_results": {"doubts": ["On PET-MAD 6 of 40 starts of H2* on the clean face broke up, so it may split as it lands. Its state is only the lowest that stayed whole."]}, "run_times": ["a search for a fragment's layers with the learned potential PET-MAD (74 atoms): 1,069 s on 16 vCPUs (AMD EPYC).", "anneals by molecular dynamics, and relaxations with a learned potential, and not DFT (69 atoms): 113 s on one shared H100.", "relaxations with a learned potential, and not DFT, 2 runs (69 to 71 atoms): 1 s each on one shared H100.", "rev-vdW-DF2 relaxation of a slab in our DFT code, 9 runs (69 to 71 atoms): 42 to 387 s each on 16 vCPUs (AMD EPYC, Intel Xeon).", "rev-vdW-DF2 single point on a slab in our DFT code, with a search for lower electronic states, 7 runs (69 to 71 atoms): 31 to 757 s each on 16 vCPUs (AMD EPYC, Intel Xeon).", "a search for a fragment's poses with the learned potential PET-MAD (66 atoms): 281 s on 16 vCPUs (Intel Xeon).", "a search for a fragment's poses among spectators with the learned potential PET-MAD (71 atoms): 222 s on 16 vCPUs (AMD EPYC).", "r²SCAN+rVV10 single point on a slab in our DFT code, with a search for lower electronic states, 4 runs (69 to 71 atoms): 74 to 318 s each on 16 vCPUs (AMD EPYC, Intel Xeon).", "optB88-vdW single point on a slab in our DFT code, with a search for lower electronic states, 4 runs (69 to 71 atoms): 37 to 56 s each on 16 vCPUs (AMD EPYC, Intel Xeon).", "RPBE single point on a slab in our DFT code, with a search for lower electronic states, 4 runs (69 to 71 atoms): 26 to 40 s each on 16 vCPUs (AMD EPYC, Intel Xeon).", "rev-vdW-DF2 force constants of an adsorbate by finite differences in our DFT code (71 atoms): 222 s on 16 vCPUs (Intel Xeon).", "rev-vdW-DF2 relaxation with a molecule's height held in our DFT code, with the learned potential PET-MAD choosing the steps, 2 runs (71 atoms): 43 to 87 s each on 16 vCPUs (AMD EPYC, Intel Xeon)."]}